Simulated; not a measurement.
{"material": "amorphous In₃₁Zn₂₇Sn₂₃Si₁₉ oxide", "family": "amorphous oxide semiconductors", "design": {"base": "Sn", "second": "Si", "second_percent": 19, "third": "Zn", "third_percent": 27, "fourth": "In", "fourth_percent": 31}, "nominal_atomic_percent": {"In": 12.04, "O": 61.17, "Si": 7.38, "Sn": 8.93, "Zn": 10.49}, "method": "The learned potential PET-MAD-S 1.6 cooled 6 melts of about 100 atoms (starting temperature 3600 to 4000 K) at 79 to 89 K/ps, with its pressure corrected to DFT's, to 45% of their starting temperature, and then to 300 K in a few ps. r²SCAN+rVV10 then relaxed each glass's atoms and volume at 0 K. Springs kept the hot anions from pairing. So fast a quench leaves more disorder than a real glass has, and the composition may really crystallise or unmix. VASP then calculated the cells in r²SCAN+rVV10 at one k-point, without spin. A cell counts as relaxed if no force is over 0.15 eV/Å. A learned potential proposes how the ions follow a strain or a field, and directions in which it slides are pinned. That can leave one cell's modulus a fifth too high. The moduli are Voigt's averages, an upper bound. Neighbours are counted within 1.32 times the cation's usual distance to its three nearest anions, and their means are over the cations. The mean bond length averages each kind of bond's median. The formation energy is from the elements' crystals and molecules, whose runs had their own cutoff and k-meshes, with no correction. The electrons' responses are plain r²SCAN's. ε∞ is from our DFT code, by perturbation theory on a 3×3×3 mesh, with the cells as VASP had relaxed them. The ions' part of κ is VASP's, with Born charges from a finite field at one k-point. The spectrum is VASP's, of independent electrons on a 3×3×3 mesh, with the empty bands raised by HSE06's shift. Tauc's line is fitted where α is 30,000 to 200,000 per cm, and no gap is given where it ends well below the cells' lowest transitions. The index is at 633 nm, from our DFT code's ε∞, with that spectrum's dispersion.", "check_against_measurements": {"summary": "Against measurements on dense films and bulk glasses of oxides and oxynitrides, this method's mean error, and its root-mean-square error in a change, were: density 1% low and 5% (45 cases); Young's modulus 18% low and 21% (29 cases); index 1% high and 3% (34 cases); dielectric constant κ 3% low and 37% (76 cases); Tauc gap 13% low and 23% (31 cases, and 1 with no value). Over amorphous materials of all sorts, they were 1% high and 2% for 50 bond lengths, and 1% high and 13% for 53 coordination numbers. No formation energy or thermal conductivity was compared. Those cases had ε∞ from VASP's finite field at one k-point, so the index and κ with our DFT code's ε∞ haven't been compared with measurements.", "properties": {"density": {"bar": "met", "least_change_taken_as_resolved": "12%"}, "Young's modulus": {"bar": "missed, with an error in a change of 21% (23% among films), against a bar of 11% and 64% for predicting no change", "least_change_taken_as_resolved": "26%"}, "refractive index": {"bar": "missed, with an error in a change of 4.1% among films, against a bar of 3.5% and 19% for predicting no change", "least_change_taken_as_resolved": "7%"}, "dielectric constant κ": {"bar": "missed, with an error in a change of 37% (45% among films), against a bar of 15% and 90% for predicting no change", "least_change_taken_as_resolved": "57%"}, "mean bond length": {"bar": "missed, with an error in a change of 2.7% among films, against a bar of 2% and 22% for predicting no change", "least_change_taken_as_resolved": "4%"}, "mean coordination number": {"bar": "missed, with an error in a change of 13% (15% among films), against a bar of 10% and 69% for predicting no change", "least_change_taken_as_resolved": "17%"}}}, "density_g_per_cm3": {"mean": 5.571, "standard_error": 0.038, "cells": 6}, "youngs_modulus_gpa": {"mean": 99.122, "standard_error": 3.844, "cells": 6}, "refractive_index": {"mean": 1.982, "standard_error": 0.007, "cells": 4}, "static_dielectric_constant": {"mean": 12.119, "standard_error": 0.508, "cells": 4}, "mean_coordination": {"mean": 5.004, "standard_error": 0.012, "cells": 6}, "mean_bond_length_angstrom": {"mean": 2.016, "standard_error": 0.002, "cells": 6}, "formation_energy_ev_per_atom": {"mean": -1.976, "standard_error": 0.005, "cells": 6}, "reuss_lower_bound_on_youngs_modulus_gpa": 87.152, "neighbours": {"In": {"O": {"number": 5.625, "median_distance_angstrom": 2.159}}, "O": {"In": {"number": 1.104, "median_distance_angstrom": 2.159}, "Si": {"number": 0.482, "median_distance_angstrom": 1.636}, "Sn": {"number": 0.834, "median_distance_angstrom": 2.055}, "Zn": {"number": 0.757, "median_distance_angstrom": 2.007}}, "Si": {"O": {"number": 4.023, "median_distance_angstrom": 1.636}}, "Sn": {"O": {"number": 5.667, "median_distance_angstrom": 2.055}}, "Zn": {"O": {"number": 4.413, "median_distance_angstrom": 2.007}}}, "notes_on_the_results": {"remarks": ["HSE06's highest filled and lowest empty levels at Γ, which may be a defect's, lie 2.62, 2.73, 2.33, 2.72 eV apart in the cells. It puts the six levels on each side of the gap 1.17 eV further apart, on average, than r²SCAN does.", "No Tauc gap is given, since the fitted line ends below the cells' lowest transitions.", "The cells' own indices are 1.969, 1.997, 1.990, 1.972, and those cells' mean density is 5.613 g/cm³."]}, "run_times": ["r²SCAN response to a field in our DFT code, 4 runs (98 to 103 atoms): 26 to 41 s each on one H100."]}